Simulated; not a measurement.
{"formula": "Mg3CdTe4", "space_group": "P-43m", "property": "surface energy and band edges", "of": {"face": "(2 1 0)", "terminations": ["half a plane of Mg, with half a plane of Te at 0.75 Å, Mg (out of MgCd) at 1.44 Å and 2 Te at 2.16 Å beneath it as cut", "Cd (out of MgCd), with half a plane of Te at 0.73 Å, half a plane of Mg at 1.44 Å and 2 Te at 2.17 Å beneath it as cut"]}, "method": {"name": "r²SCAN+rVV10 on a slab, with HSE06 for the band edges that are marked so", "program": "dft", "known_error": "In our tests on ten faces, ionisation energies were on average 0.4 eV off in HSE06 and 0.8 in r²SCAN, and up to 1.1 and 1.7 too low (MgO), and seven faces' affinities 0.3 and 0.4 eV off on average, and up to 0.9 and 1.2; the surface energy is untested."}, "notes": ["The band edges are the crystal's own, and leave out the face's states in the gap, which either side may hold.", "The cut isn't flat, but goes round some atoms.", "The cut breaks 5.4 Mg–Te (2.79 Å) and 3.2 Cd–Te (2.83 Å) bonds per nm², for the two new faces together.", "The slab's two sides differ, so its energy and stress are their means, and any pair of numbers is in the order of the terminations.", "The slab is bare and stoichiometric. A learned potential (PET-OMat) chose its cut and starting positions, from which r²SCAN+rVV10 relaxed it, with its middle held. A reconstruction may have been missed.", "The remaining notes are on the crystal's structure and ground state.", "The gap in r²SCAN+rVV10 is typically 20 to 30% too narrow, by our tests.", "With spin–orbit coupling a gap in r²SCAN+rVV10 is usually too narrow, so it needn't be nearer the real one than the gap without."], "caution": "Some of these results are doubtful; see the notes after them.", "values": {"mean_surface_energy_J_per_m2": 0.52, "ionisation_energy_eV": [6.3, 5.77], "electron_affinity_eV": [3.89, 3.36], "ionisation_energy_hse06_eV": [6.52, 5.98], "electron_affinity_hse06_eV": [3.76, 3.22], "filled_surface_states_above_valence_top_eV": 0.29, "mean_tensile_surface_stress_averaged_over_directions_N_per_m": 0.0, "outer_atoms_move_out_from_slab_middle_A": [{"Mg": -2.33}, {"Cd": -1.41}]}, "structure": {"cell": {"a": 6.458}, "sites": [["Mg", "3c", 0, 0.5, 0.5], ["Cd", "1a", 0, 0, 0], ["Te", "4e", 0.253, 0.253, 0.253]], "relaxed_in": "r²SCAN+rVV10", "starting_structure": "an ordered model of a disordered alloy, made by putting other elements into a structure from the Materials Project or the Crystallography Open Database and relaxing it with the learned potential PET-OMat", "slab": {"atoms": 48, "thickness_A": 17.3, "surface_cell": {"a": 6.46, "b": 14.44, "gamma": 90.0}}}, "ground_state": {"method": "r²SCAN+rVV10", "program": "dft", "energy_above_hull_meV_per_atom": 2, "magnetic_order": "none"}, "notes_on_the_results": {"notes": ["Relaxing forms new Mg–Te bonds of 3.07 Å in place of severed ones.", "It moves Mg atoms by up to 2.6 Å, so the values are of a face that has rearranged, and may no longer end as it was cut.", "The values leave out spin–orbit coupling, which takes the crystal's gap from 2.41 to 2.15 eV, and can move both band edges."]}, "run_times": {"this_property": ["The learned potential PET-OMat, first guess at the structure, which DFT may not use (8 atoms): 7 s on 4 vCPUs (Intel Xeon).", "The learned potential PET-OMat, screening and relaxations of candidate slabs, 3 runs (at most 128 atoms): from 74 s (1 face) to 3.6 min (9 faces) on 16 vCPUs (AMD EPYC), summing to 6.5 min.", "r²SCAN+rVV10 single point, 10 runs (cell with vacuum): from 12 s (32 atoms, 2 k-points) to 62 s (48 atoms, 8 k-points) on 16 vCPUs (AMD EPYC), summing to 5.1 min.", "r²SCAN+rVV10 single point, 8 runs: from 10 s (8 atoms, 72 k-points) to 27 s (24 atoms, 4 k-points, cell with vacuum) on 4 vCPUs, summing to 2.0 min.", "r²SCAN+rVV10 relaxation in a fixed cell, 8 runs (cell with vacuum): from 12 s (16 atoms, 9 k-points, 4 steps) to 91 s (48 atoms, 6 k-points, 6 steps) on 16 vCPUs (AMD EPYC), summing to 4.9 min.", "r²SCAN+rVV10 single point with band energies, 4 runs (cell with vacuum): from 19 s (24 atoms, 16 k-points, bands at 11 k-points) to 2.2 min (48 atoms, 8 k-points, bands at 17 k-points) on 16 vCPUs (AMD EPYC), summing to 4.1 min.", "r²SCAN+rVV10 single point with band energies (8 atoms, 32 k-points, bands at 1 k-point): 7 s on 4 vCPUs (AMD EPYC).", "HSE06 single point (8 atoms, 32 k-points): 7 s on 16 vCPUs (AMD EPYC).", "HSE06 single point, 4 runs (cell with vacuum): from 89 s (16 atoms, 4 k-points) to 6.4 min (24 atoms, 4 k-points) on 16 vCPUs (AMD EPYC), summing to 15 min.", "Together these used 9.6 vCPU-hours.", "These runs were for 4 cuts of its faces together."]}}